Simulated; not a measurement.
{"formula": "GeS2", "space_group": "Fdd2", "property": "relaxed structure and ground state", "method": {"name": "vdW-DF3-opt2", "program": "VASP 6.6.1", "in_general": "The crystal is relaxed with density functional theory in VASP, a plane-wave PAW code, using vdW-DF3-opt2, a nonlocal van der Waals functional, with spin. DFT starts from a learned potential's guess (PET-MAD or PET-OMat) where that lies near the starting structure, and from the starting structure too where the guess goes far. A few collinear magnetic orders are tried wherever a moment survives, and the relaxation keeps the starting symmetry unless such an order lowers it. All this is at 0 K, for perfectly ordered crystals, without zero-point energy, spin–orbit coupling or a Hubbard U. VASP gives the energies, forces and stresses, and our own optimiser moves the atoms and the cell, with the stress corrected for the finite cutoff."}, "values": {"volume_Å3_per_atom": 25.23, "density_g_per_cm3": 3.0, "formation_energy_eV_per_atom": -0.329, "band_gap_eV": 2.15, "least_direct_gap_eV": 2.25, "magnetic_order": "none"}, "structure": {"cell": {"a": 11.813, "b": 22.574, "c": 6.813}, "sites": [["Ge", "8a", 0, 0, 0], ["Ge", "16b", 0.1269, 0.1115, 0.2694], ["S", "16b", 0.0478, 0.4249, 0.2991], ["S", "16b", 0.0569, 0.3715, 0.8258], ["S", "16b", 0.0887, 0.2695, 0.414]], "relaxed_in": "vdW-DF3-opt2", "starting_structure": "a calculated one from the Materials Project", "before_relaxation": {"space_group": "Fdd2", "cell": {"a": 11.668, "b": 22.674, "c": 7.262}, "sites": [["Ge", "8a", 0, 0, 0], ["Ge", "16b", 0.1211, 0.1128, 0.2565], ["S", "16b", 0.0483, 0.4265, 0.3112], ["S", "16b", 0.0655, 0.3714, 0.795], ["S", "16b", 0.0912, 0.2724, 0.4061]]}}, "notes_on_the_results": {"notes": ["Relaxed GeS₂: space group Fdd2, 18 atoms in the primitive cell, 25.23 Å³ per atom, 3.00 g/cm³", "Neighbours: Ge1 has 4 S at 2.25 Å [GeS₄ tetrahedron, angles 104 to 121°]. Ge2 has 4 S (1 at 2.23, 2 at 2.24 and 1 at 2.26 Å) [GeS₄ tetrahedron, angles 99 to 115°]. S1 has 2 Ge at 2.25 and 2.26 Å (100° apart). S2 has 2 Ge at 2.24 Å (101° apart). S3 has 2 Ge at 2.23 and 2.25 Å (101° apart). The shortest Ge–Ge distance is 3.45 Å.", "Formation energy: −0.329 eV per atom, from Ge (space group Fd-3m) and orthorhombic S₈ (space group Fddd).", "Magnetism: no moments survive from a start with parallel spins.", "Band gap (vdW-DF3-opt2): 2.15 eV, indirect, from a point near k = (1, 1, 0.2) to a point near k = (0.06, 0.46, 0.14). The least direct gap is 2.25 eV, at a point near k = (0, 0.3, 0.22). Here k is in the reciprocal axes of the conventional cell."]}, "run_times": {"this_calculation": ["The learned potential PET-MAD, first guess at the structure, which DFT may not use (18 atoms): 12 s on 4 vCPUs (AMD EPYC).", "VASP, vdW-DF3-opt2 single point, 2 runs (18 atoms): 84 s (15 k-points, spin-polarised, light settings) and 85 s (48 k-points) on 32 vCPUs (Intel Xeon).", "The learned potential PET-OMat, finite-difference Hessian to precondition DFT's relaxation, 2 runs (18 atoms): 10 to 12 s each on 4 vCPUs (AMD EPYC).", "VASP, vdW-DF3-opt2 relaxation, 2 runs (18 atoms, 15 k-points): 3.2 min (5 steps) and 4.6 min (7 steps) on 32 vCPUs (AMD EPYC).", "VASP, vdW-DF3-opt2 single point with band energies (18 atoms, 20 k-points, bands at 70 k-points): 3.1 min on 32 vCPUs (AMD EPYC).", "Together these used 7.4 vCPU-hours."]}}